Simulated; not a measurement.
{"formula": "La2Co3CuGe4", "space_group": "P-4m2", "property": "relaxed structure and formation energy", "method": {"name": "r²SCAN", "program": "dft", "known_error": "On magnetic metals in our tests, it missed measured formation enthalpies by 0.08 eV per atom and volumes by 2% on average. Its competing phases and elements may have used any of our builds. Put on one zero, their energies agreed within 0.13 meV per atom in nine of ten, but about one magnetic run in fifty ended in another state."}, "notes": ["A learned potential took the relaxation's first steps, and DFT finished it. No distortion of lower symmetry was looked for, except any that an order of spins or orbitals brings, so the crystal may be unstable against one.", "The hull is built from a list of measured and predicted phases of these elements, in the same method. Most of those were relaxed by a learned potential and then loosely by DFT, which in a few left the potential's cell as it was.", "In our tests the cohesive energies of 22 transition metals missed by 0.4 eV per atom on average, and a compound carries its elements' errors in proportion.", "The states at the Fermi level are averaged over about 0.1 eV.", "A label such as Co1 counts that element's sites, in the structure's order.", "The formation energy is relative to double hcp La, ferromagnetic fcc Co (lower in r²SCAN than its usual form), fcc Cu and diamond Ge.", "Our list of phases has no other structure of this formula, so none was compared.", "r²SCAN puts the magnetic metals Cr, Fe and Co too low in energy beside many of their compounds, so one that has been made can seem unstable, most of all where that element is among its competing phases. In our tests, the formation energies of CoSb, Co₂P, Zr₂Co, HfCo₂, FeGe, FeSi and Cr₃Si lay about 0.1 to 0.2 eV per atom above measured ones, but those of Pt's alloys with Cr or Fe (CrPt₃, FePt, FePt₃ and Fe₃Pt) lay about as far below.", "r²SCAN can give a metal moments that are too large, or that the real one lacks, and can choose the wrong order."], "caution": "Some of these results are doubtful; see the notes after them.", "structure": {"cell": {"a": 4.162, "c": 10.164}, "sites": [["La", "2g", 0, 0.5, 0.2452], ["Co", "1a", 0, 0, 0], ["Co", "1b", 0.5, 0.5, 0], ["Co", "1c", 0.5, 0.5, 0.5], ["Cu", "1d", 0, 0, 0.5], ["Ge", "2g", 0, 0.5, 0.6223], ["Ge", "2g", 0, 0.5, 0.8885]], "relaxed_in": "r²SCAN", "before_relaxation": {"source": "a calculated one, made by putting other elements into a structure from the Materials Project or the Crystallography Open Database and relaxing it with the learned potential PET-OMat", "space_group": "P-4m2", "cell": {"a": 4.161, "c": 10.161}, "sites": [["La", "2g", 0, 0.5, 0.2473], ["Co", "1a", 0, 0, 0], ["Co", "1b", 0.5, 0.5, 0], ["Co", "1c", 0.5, 0.5, 0.5], ["Cu", "1d", 0, 0, 0.5], ["Ge", "2g", 0, 0.5, 0.6195], ["Ge", "2g", 0, 0.5, 0.8873]]}}, "values": {"formation_energy_eV_per_atom": -0.541, "energy_above_hull_meV_per_atom": 11, "cohesive_energy_eV_per_atom": 4.69, "band_gap_eV": 0.0, "states_at_fermi_level_per_eV_per_atom": 0.49, "unenhanced_sommerfeld_coefficient_mJ_per_K2_per_mol_of_atoms": 1.15, "density_g_per_cm3": 7.63, "volume_Å3_per_atom": 17.6, "magnetic_order": "antiferromagnetic", "kind_of_order_is_decided_in_this_method": true, "net_moment_μB_per_formula_unit": 0.0, "dimensions_of_bonding": 3, "is_polar": false, "nearest_neighbours_Å": {"Co–Ge": 2.37, "Cu–Ge": 2.42, "La–Ge": 3.24}, "neighbours": {"La": "8 Ge at 3.24 Å, 6 Co (4 at 3.25 and 2 at 3.32 Å) and 2 Cu at 3.32 Å [1 more Ge at 3.63 Å]", "Co1 and Co2": "4 Ge at 2.37 Å, 4 Co at 2.94 Å and 4 La at 3.25 Å", "Co3": "4 Ge at 2.42 Å, 4 Cu at 2.94 Å and 4 La at 3.32 Å", "Cu": "4 Ge at 2.42 Å, 4 Co at 2.94 Å and 4 La at 3.32 Å", "Ge1": "2 Co at 2.42 Å, 2 Cu at 2.42 Å, 1 Ge at 2.71 Å and 4 La at 3.24 Å [1 more La at 3.83 Å]", "Ge2": "4 Co at 2.37 Å, 1 Ge at 2.71 Å and 4 La at 3.24 Å [1 more La at 3.63 Å]"}, "lowest_mixture_of_other_formulas": [{"formula": "LaCo2Ge2", "space_group": "I4/mmm", "share_of_atoms": 0.75, "formation_energy_eV_per_atom": -0.537, "structure_is_from": "the Materials Project"}, {"formula": "LaCu2Ge2", "space_group": "I4/mmm", "share_of_atoms": 0.25, "formation_energy_eV_per_atom": -0.601, "structure_is_from": "the Materials Project"}], "energy_above_that_mixture_meV_per_atom": 11}, "notes_on_the_results": {"notes": ["In its magnetic order, a distortion strains the crystal by up to 0.6%, which is averaged out in the structure that is given."]}, "run_times": {"relaxation_and_ground_state": ["The learned potential PET-OMat, first guess at the structure, which DFT may not use (10 atoms): 6 s on 4 vCPUs (AMD EPYC).", "r²SCAN single point, 7 runs (10 atoms): from 15 s (64 k-points, spin-polarised) to 2.3 min (256 k-points, spin-polarised, light settings) on 4 vCPUs (AMD EPYC), summing to 5.1 min.", "r²SCAN single point, 15 runs (spin-polarised): from 22 s (10 atoms, 576 k-points) to 89 s (40 atoms, 64 k-points, light settings) on 16 vCPUs (AMD EPYC), summing to 11 min.", "r²SCAN relaxation, 5 runs (spin-polarised): from 23 s (10 atoms, 256 k-points, 6 steps) to 78 s (20 atoms, 128 k-points, 5 steps) on 16 vCPUs (AMD EPYC), summing to 3.4 min.", "r²SCAN single point with band energies (20 atoms, 288 k-points, bands at 150 k-points, spin-polarised): 2.0 min on 16 vCPUs (AMD EPYC).", "Together these used 4.6 vCPU-hours."]}}